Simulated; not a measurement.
{"formula": "TlAgF2", "space_group": "Amm2", "property": "refractive index and optical absorption", "method": {"name": "r²SCAN by independent particles, moved to HSE06's gap, without excitons, local fields, phonons or spin–orbit coupling", "program": "dft", "known_error": "In our tests on 54 crystals with direct gaps over 1.2 eV, it missed the refractive index measured below the gap by 3% on average, while Abbe numbers were about a quarter too high, and absorption near the edge was often only half the measured."}, "notes": ["If p, d or f levels of Tl form a band edge, spin–orbit coupling mixes them, which can shrink the spread between polarisations.", "The onsets share the error of HSE06's gap. In our tests on 80 compounds of Cu or Ag, HSE06 missed the measured gap by 0.35 eV on average, and was usually too narrow.", "In our tests on five halides of Tl or Pb, HSE06's gap with the coupling was 0.4 to 1.0 eV narrower than the measured one.", "Coordinates of k are in the reciprocal axes of the conventional cell.", "The remaining notes are on the crystal's structure and ground state.", "r²SCAN puts Cu's and Ag's filled d levels too high, so such a compound's gap is typically 1 to 2 eV too narrow, and can close."], "caution": "Some of these results are doubtful; see the notes after them.", "values": {"refractive_index_at_long_wavelengths": 2.24, "electronic_permittivity": 5.01, "refractive_index_at_589_nm": 2.51, "refractive_index_at_589_nm_by_polarisation": {"along a": 2.98, "along b": 2.1, "along c": 2.36}, "birefringence_at_long_wavelengths": 0.435, "birefringence_at_589_nm": 0.873, "abbe_number": null, "onset_of_direct_absorption_at_1_per_μm_eV": 2.4, "onset_above_band_gap_eV": 0.19, "onset_of_direct_absorption_at_10_per_μm_eV": 2.55, "direct_absorption_at_589_nm_per_μm": 0, "efficiency_of_an_ideal_solar_cell_0.5_μm_thick_by_direct_absorption_percent": 13.0}, "structure": {"cell": {"a": 3.459, "b": 3.673, "c": 10.587}, "sites": [["Tl", "2a", 0, 0, 0], ["Ag", "2b", 0.5, 0, 0.2193], ["F", "2a", 0, 0, 0.7783], ["F", "2b", 0.5, 0, 0.4371]], "relaxed_in": "r²SCAN", "starting_structure": "a calculated one from the Open Quantum Materials Database"}, "ground_state": {"method": "r²SCAN", "program": "dft", "energy_above_hull_meV_per_atom": 52, "magnetic_order": "none"}, "notes_on_the_results": {"notes": ["Every transition is moved up by 0.43 eV, which makes the least direct gap 2.40 eV, as in HSE06. The band gap in HSE06 is 2.21 eV, and without phonons nothing is absorbed between the two.", "The transition across r²SCAN's least direct gap, at the zone-boundary point k = (0.5, 0, 1), is allowed: its Kane energy 2|p|²/m is 3.65 eV, as a mean over polarisations (11 along a, 0.00 along b and 0.00 along c).", "Some polarisation reaches 1 per μm at 2.40 eV, and at 3.36 eV all of them do, a spread of 0.96 eV. By axis, it is first reached at 2.40 eV along a, 3.36 eV along b and 3.26 eV along c.", "Up to 9 eV, the mean ε₂, smoothed by 0.1 eV, has 5 peaks, of which the lowest in energy and the most prominent are 3.3 at 2.7 eV, 5.5 at 4.4 eV, 4.0 at 5.7 eV and 4.3 at 7.2 eV.", "The mean index rises by 0.4679 from 656 to 486 nm, for an Abbe number of 3.2, which doesn't count, since the crystal absorbs at or near those wavelengths.", "Sunlight (AM1.5G) offers 10.4 mA/cm² above the band gap of 2.21 eV, of which a film 500 nm thick on a mirror, with no reflection at its front, absorbs 7.4 by direct transitions. With only the radiative loss of a perfect absorber with that gap, a film's efficiency would be 13.0%.", "Spin–orbit coupling, which is left out, narrows the least direct gap by 0.11 eV, and may move the onsets by as much."]}, "run_times": {"this_property": ["HSE06 single point with band energies (4 atoms, 189 k-points, bands at 5 k-points): 18 s on 16 vCPUs (Intel Xeon).", "r²SCAN single point with independent-particle optics (4 atoms, 240 k-points, 120-point k-mesh for the optics, 38 bands, k·p interpolation between the k-points): 21 s on 4 vCPUs (Intel Xeon).", "r²SCAN single point with independent-particle optics (4 atoms, 240 k-points, 1 k-point for the optics, 7 empty bands): 9 s on 4 vCPUs (Intel Xeon).", "Together these used 6.8 vCPU-minutes."]}}